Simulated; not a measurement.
{"formula": "Am2BN2I", "space_group": "P2_1/m", "property": "relaxed structure and formation energy", "method": {"name": "r²SCAN", "program": "dft", "known_error": "On compounds of Pa to Cm in our tests, with or without rVV10, it missed over 50 measured formation enthalpies by 0.07 to 0.08 eV per atom and 147 volumes by 2.2% on average."}, "notes": ["DFT took every step of the relaxation. No distortion of lower symmetry was looked for, except any that an order of spins or orbitals brings, so the crystal may be unstable against one.", "The values with spin–orbit coupling rest on a further run, with no atom moved and the spins started along c. All the others leave it out. With Pa to Cm we haven't tested the coupling's effect on the formation energy against measurement, and it can differ much between functionals and between programs.", "The hull is built from a list of measured and predicted phases of these elements, in the same method. Most of those were relaxed by a learned potential and then loosely by DFT, which in a few left the potential's cell as it was.", "In our tests the cohesive energies of Th to Cm missed by up to 1 eV per atom.", "The density takes Am's mass number as 243.", "A label such as Am1 counts that element's sites, in the structure's order.", "Our list of phases has no other structure of this formula, so none was compared.", "Nearly all the compounds of Am from which the hull is built are copies of like elements' compounds, so a missing competing phase is likelier than usual.", "A partly filled 5f shell has several states in r²SCAN, and a calculation can end in one that is up to 0.1 eV per atom above the lowest, with another gap and another ranking of the magnetic orders. In our tests against measurement, r²SCAN bound trivalent americium too weakly, by about 0.8 eV for each Am atom, and tetravalent by 0.4. So it can make americium divalent where it really isn't.", "The moments on americium are the spins alone, without the orbital moment. In trivalent americium, the usual kind, the orbital moment cancels the spin, so americium may really have no moment.", "Americium has no stable isotope, so this crystal is radioactive.", "Its gap is called direct or indirect in the zone of the magnetic cell, which is twice as large as the crystal's primitive cell and folds its bands. r²SCAN puts the filled 5f levels of americium too high and the empty ones too low, so the real gap may be much wider than r²SCAN's, as it was by 1.5 to 2 eV in our tests of three dioxides.", "Its band edges weren't searched for again with spin–orbit coupling, so its gap with that may be too wide. Its two gaps alone don't show whether spin–orbit coupling has inverted the bands.", "With spin–orbit coupling a gap in r²SCAN is usually too narrow, unless the bands are inverted, so it needn't be nearer the real one than the gap without.", "r²SCAN can choose the wrong magnetic order, or give one to a crystal that really has none."], "values": {"formation_energy_eV_per_atom": -1.318, "energy_above_hull_meV_per_atom": 48, "cohesive_energy_eV_per_atom": 4.92, "band_gap_eV": 0.42, "gap_is_direct": true, "least_direct_gap_eV": 0.42, "density_g_per_cm3": 8.02, "volume_Å3_per_atom": 22.5, "magnetic_order": "antiferromagnetic", "kind_of_order_is_decided_in_this_method": true, "net_moment_μB_per_formula_unit": 0.0, "formation_energy_with_spin_orbit_eV_per_atom": -1.274, "band_gap_with_spin_orbit_eV": 0.05, "dimensions_of_bonding": 3, "is_polar": false, "nearest_neighbours_Å": {"B–N": 1.34, "Am–N": 2.42, "Am–I": 3.39}, "neighbours": {"Am1, Am2 and Am3": "3 N at 2.45 to 2.47 Å, 3 B at 2.92 to 3.27 Å and 3 I at 3.39 to 3.60 Å", "Am4": "3 N (1 at 2.42 and 2 at 2.45 Å), 3 B (2 at 3.22 and 1 at 3.23 Å) and 3 I (2 at 3.42 and 1 at 3.50 Å)", "B1 and B2": "2 N at 1.34 to 1.35 Å (175 to 179° apart)", "N1, N2, N3 and N4": "1 B at 1.34 to 1.35 Å and 3 Am at 2.42 to 2.47 Å", "I1 and I2": "6 Am at 3.39 to 3.60 Å"}, "shortest_distances_of_other_pairs_Å": {"Am–Am": 3.69}, "lowest_mixture_of_other_formulas": [{"formula": "Am4B2N5", "space_group": "C2/m", "share_of_atoms": 0.611, "formation_energy_eV_per_atom": -1.284, "structure_is_by_analogy": true}, {"formula": "AmI2", "space_group": "Pnma", "share_of_atoms": 0.25, "formation_energy_eV_per_atom": -1.652, "structure_is_by_analogy": true}, {"formula": "AmBN", "space_group": "Cmcm", "share_of_atoms": 0.083, "formation_energy_eV_per_atom": -1.095, "structure_is_by_analogy": true}, {"formula": "BN", "space_group": "P6_3/mmc", "share_of_atoms": 0.056, "formation_energy_eV_per_atom": -1.379, "structure_is_from": "the Materials Project"}], "energy_above_that_mixture_meV_per_atom": 48}, "structure": {"cell": {"a": 10.271, "b": 4.051, "c": 12.985, "beta": 92.27}, "sites": [["Am", "2e", 0.0808, 0.25, 0.4026], ["Am", "2e", 0.1981, 0.25, 0.8863], ["Am", "2e", 0.6003, 0.25, 0.3248], ["Am", "2e", 0.6602, 0.25, 0.8628], ["B", "2e", 0.1619, 0.25, 0.6483], ["B", "2e", 0.5769, 0.25, 0.1002], ["N", "2e", 0.0523, 0.25, 0.5889], ["N", "2e", 0.2712, 0.25, 0.7094], ["N", "2e", 0.4727, 0.25, 0.1595], ["N", "2e", 0.688, 0.25, 0.0485], ["I", "2e", 0.0723, 0.25, 0.1415], ["I", "2e", 0.6518, 0.25, 0.5932]], "relaxed_in": "r²SCAN", "before_relaxation": {"source": "a guess, made by putting other elements into another crystal's structure, with its cell estimated from like compounds, by learned potentials and a fit to DFT's volumes", "space_group": "P2_1/m", "cell": {"a": 10.302, "b": 4.13, "c": 13.117, "beta": 92.14}, "sites": [["Am", "2e", 0.078, 0.25, 0.4045], ["Am", "2e", 0.1947, 0.25, 0.885], ["Am", "2e", 0.6029, 0.25, 0.3264], ["Am", "2e", 0.6523, 0.25, 0.8686], ["B", "2e", 0.1613, 0.25, 0.6476], ["B", "2e", 0.5802, 0.25, 0.1029], ["N", "2e", 0.0518, 0.25, 0.5891], ["N", "2e", 0.2703, 0.25, 0.707], ["N", "2e", 0.4753, 0.25, 0.1604], ["N", "2e", 0.6918, 0.25, 0.0536], ["I", "2e", 0.0779, 0.25, 0.1417], ["I", "2e", 0.6522, 0.25, 0.5964]]}}, "notes_on_the_results": {"notes": ["Through their 3 N and 3 I, Am1 to Am3 each share edges with 7 Am, and corners with 7 Am (Am–I/N–Am 95 to 173°). Through its 3 N and 3 I, Am4 shares edges with 9 Am, and corners with 3 Am (Am–I–Am 173°). That count leaves out B.", "The formation energy is relative to distorted double hcp Am (antiferromagnetic in r²SCAN, unlike the real metal), α-rhombohedral B, N₂ molecules and solid I₂.", "The AmI₂ in the mixture lies 9 meV per atom below a measured form, which is in space group P2_1/c (COD 4031505).", "The relaxed crystal is itself among the listed phases, one built by analogy with a form of Eu₂BN₂I."]}, "run_times": {"relaxation_and_ground_state": ["r²SCAN single point, 61 runs (spin-polarised): from 16 s (24 atoms, 24 k-points, light settings) to 5.7 min (48 atoms, 18 k-points, light settings) on 16 vCPUs, summing to 1.7 h.", "r²SCAN relaxation (24 atoms, 36 k-points, spin-polarised, 6 steps): 4.8 min on 16 vCPUs (Intel Xeon).", "r²SCAN single point with band energies, 3 runs (48 atoms, spin-polarised): from 6.7 min (18 k-points, bands at 14 k-points) to 15 min (40 k-points, bands at 55 k-points) on 16 vCPUs (Intel Xeon), summing to 31 min.", "r²SCAN+SOC single point with band energies (48 atoms, 18 k-points, bands at 14 k-points): 62 min on 16 vCPUs (Intel Xeon).", "Together these used 53 vCPU-hours."]}}